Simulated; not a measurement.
{"formula": "BiInAl2S6", "space_group": "C2/c", "property": "Seebeck coefficient against doping and temperature", "of": {"carriers": "holes"}, "method": {"name": "Boltzmann equation at a constant relaxation time, on r²SCAN's bands with spin–orbit coupling", "program": "The DFT code and BoltzTraP2 26.3.1", "known_error": "In our only tests with gaps over 1 eV in r²SCAN, on three oxides and TiCoSb, whose gaps reach 2.2 eV, it fell short of all 14 measured coefficients, typically by a third."}, "notes": ["BoltzTraP2 interpolated the bands from 209 k-points that symmetry leaves distinct, and misses further points near the edges by about 1 meV.", "Each mass is that of one parabolic band with as many holes and the same conductivity or Seebeck coefficient.", "The values without an axis are for grains of all orientations side by side. In so low a symmetry the axes are the conductivity's principal ones, which are found anew at each doping and temperature.", "While one sign of carrier conducts, the coefficient depends on how the relaxation time changes with energy, and not on its length. The second set of values has scattering in proportion to the density of states, which in doped crystals missed measurements by more, nearly always falling short, and sometimes had the wrong sign.", "The highest power factor is sought among the dopings of 10¹⁷ to 10²¹ per cm³ that give the coefficient the carriers' own sign, and leave the Fermi level within 0.5 eV of the gap.", "Doping only moves the Fermi level in the static crystal's bands, which is crude at 10²¹ per cm³. Phonon drag and polarons are left out, and whether the crystal can be so doped or so heated isn't calculated."], "caution": "Some of these results are doubtful; see the notes after them.", "structure": {"cell": {"a": 12.234, "b": 11.726, "c": 6.556, "beta": 101.14}, "sites": [["Bi", "4e", 0, 0.1017, 0.25], ["In", "4e", 0, 0.7136, 0.25], ["Al", "8f", 0.1892, 0.4137, 0.2978], ["S", "8f", 0.1226, 0.1018, 0.6537], ["S", "8f", 0.1267, 0.2598, 0.1056], ["S", "8f", 0.1386, 0.4256, 0.6134]], "relaxed_in": "r²SCAN", "starting_structure": "a calculated one from the Alexandria database"}, "values": {"net_doping_per_cm3": [1e+18, 1e+19, 1e+20, 1e+21], "seebeck_coefficient_microvolt_per_K": {"300 K": [520, 323, 144, 37], "600 K": [615, 418, 227, 77], "900 K": [674, 476, 282, 112]}, "seebeck_coefficient_with_scattering_by_density_of_states_microvolt_per_K": {"300 K": [464, 269, 93, -3], "600 K": [549, 352, 161, 9], "900 K": [604, 407, 212, 40]}, "seebeck_coefficient_by_axis_microvolt_per_K": {"best conducting": {"300 K": [515, 319, 141, 27], "600 K": [607, 410, 219, 63], "900 K": [663, 465, 270, 97]}, "second": {"300 K": [515, 318, 138, 40], "600 K": [616, 434, 242, 85], "900 K": [688, 490, 295, 123]}, "third": {"300 K": [537, 340, 158, 52], "600 K": [632, 418, 230, 92], "900 K": [682, 484, 291, 126]}}, "conductivity_over_relaxation_time_1e18_per_ohm_m_s": {"300 K": [0.023, 0.23, 2.2, 14], "600 K": [0.019, 0.19, 1.8, 12], "900 K": [0.014, 0.14, 1.4, 9.6]}, "conductivity_over_relaxation_time_by_axis_1e18_per_ohm_m_s": {"best conducting": {"300 K": [0.038, 0.37, 3.4, 19], "600 K": [0.029, 0.29, 2.7, 16], "900 K": [0.021, 0.21, 2.0, 13]}, "second": {"300 K": [0.018, 0.18, 1.6, 11], "600 K": [0.014, 0.14, 1.3, 9.9], "900 K": [0.011, 0.11, 1.1, 8.3]}, "third": {"300 K": [0.015, 0.15, 1.5, 10], "600 K": [0.014, 0.14, 1.3, 9.0], "900 K": [0.011, 0.11, 1.0, 7.7]}}, "undoped_seebeck_coefficient_microvolt_per_K": {"900 K": -198}, "undoped_seebeck_coefficient_with_scattering_by_density_of_states_microvolt_per_K": {"900 K": -138}, "undoped_seebeck_coefficient_by_axis_microvolt_per_K": {"best conducting": {"900 K": -212}, "second": {"900 K": -257}, "third": {"900 K": -78}}, "undoped_conductivity_over_relaxation_time_1e18_per_ohm_m_s": {"900 K": 0.0002}, "undoped_conductivity_over_relaxation_time_by_axis_1e18_per_ohm_m_s": {"best conducting": {"900 K": 0.00025}, "second": {"900 K": 0.00021}, "third": {"900 K": 0.00013}}, "undoped_carriers_of_each_sign_per_cm3": {"900 K": 5700000000000000.0}, "fermi_level_below_the_valence_band_top_eV": {"300 K": [-0.09, -0.03, 0.05, 0.22], "600 K": [-0.25, -0.13, 0.0, 0.19], "900 K": [-0.43, -0.25, -0.07, 0.16]}, "conductivity_mass_in_electron_masses": {"300 K": [1.2, 1.2, 1.3, 2.1], "600 K": [1.5, 1.5, 1.6, 2.4], "900 K": [2.0, 2.0, 2.1, 2.9]}, "seebeck_mass_in_electron_masses": {"300 K": [1.2, 1.2, 1.2, 1.2], "600 K": [1.3, 1.3, 1.3, 1.3], "900 K": [1.4, 1.4, 1.4, 1.4]}, "highest_power_factor_over_relaxation_time_1e10_W_per_m_K2_s": {"300 K": 4.5, "600 K": 10, "900 K": 14}, "doping_at_that_power_factor_per_cm3": {"300 K": 1e+20, "600 K": 3e+20, "900 K": 4e+20}, "seebeck_coefficient_at_that_power_factor_microvolt_per_K": {"300 K": 139, "600 K": 159, "900 K": 174}, "gap_of_these_bands_eV": 1.68}, "ground_state": {"method": "r²SCAN", "program": "dft", "energy_above_hull_meV_per_atom": 35, "magnetic_order": "none"}, "notes_on_the_results": {"notes": ["The bands have a gap of 1.68 eV, against a gap of 1.76 eV without spin–orbit coupling.", "Within 0.3 eV of their top, the valence bands have maxima at the zone-boundary point k = (1, 0, 0) (one valley). Here k is in the reciprocal axes of the conventional cell. Valleys with a barrier of under 15 meV between them count as one.", "The undoped values hang on the gap, and the coefficient above all on the assumption that electrons and holes have the same relaxation time. At 900 K they hold only for a perfect crystal, since a real one's defects can outnumber so few carriers. At 900 K the coefficient can be tens of μV/K off, since the sums count no state over 18 kT from the Fermi level. At 300 and 600 K the gap is too wide for the sums to give them.", "The remaining notes are on the crystal's structure and ground state.", "Spin–orbit coupling narrows the gap in r²SCAN little, if at all. In our tests on such compounds of Pb, Bi or Po, that gap was typically 20 to 30% narrower than HSE06's, which may itself be too wide."]}, "run_times": {"this_property": ["r²SCAN+SOC single point with band energies, 3 runs (20 atoms, 24 k-points): from 45 s (bands at 30 k-points) to 2.6 min (bands at 168 k-points) on 16 vCPUs (Intel Xeon), summing to 4.3 min.", "BoltzTraP2, band interpolation and Boltzmann transport (20 atoms, 12 bands, 209 irreducible k-points): 5 s on 4 vCPUs (AMD EPYC).", "BoltzTraP2, band interpolation and search for valleys (20 atoms, 12 bands, 209 irreducible k-points): 3 s on 4 vCPUs (AMD EPYC).", "Together these used 69 vCPU-minutes."]}}